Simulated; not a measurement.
{"formula": "BeSnAsP", "space_group": "I2_12_12_1", "property": "point defect", "of": {"defect": "interstitial H"}, "method": {"name": "r²SCAN supercell at one k-point, searched from several starting structures in PBEsol, corrected for its size, and set against HSE06's band edges", "program": "VASP 6.6.1, with our DFT code for the band edges and the permittivity, and pydefect 0.10.1 for the correction"}, "notes": ["Charges from +1 to −1 were calculated, in a supercell of 48 atoms whose images lie 10.3 Å apart. There, at one mean-value k-point, away from Γ, VASP relaxed eleven defect structures with PBEsol, and then, with r²SCAN, the best at each charge that the defect held. A relaxation stops, often at its first step in the second functional, once it is predicted to gain under 4 meV more in the first or 8 meV in the second, and that gain is counted. One that runs out of steps may have up to 50 meV left. The size correction (after Kumagai and Oba) uses a static permittivity of 12.4 to 12.6 by axis.", "H₂ is taken as no richer than at 1000 K and 1 bar, and all else is at 0 K.", "Only its likeliest places were calculated, so a lower one may have been missed. Only the nearest neighbours are listed, so longer bonds may be left out."], "structure": {"cell": {"a": 5.509, "b": 5.508, "c": 11.087}, "sites": [["Be", "4c", 0, 0.25, 0.1321], ["Sn", "4c", 0, 0.25, 0.6268], ["As", "4b", 0.25, 0.443, 0], ["P", "4a", 0.2026, 0, 0.25]], "relaxed_in": "r²SCAN", "starting_structure": "a calculated one from the Open Quantum Materials Database"}, "values": {"host_band_gap_eV": 1.38, "stable_charges": [1, -1], "transition_levels": [{"charges": "+1/-1", "above_valence_band_eV": 0.91, "below_conduction_band_eV": 0.47}], "formation_energy_with_fermi_level_at_valence_band_top_eV": {"+1": 1.1, "0": 2.27, "-1": 2.92}, "formation_energy_with_fermi_level_in_mid_gap_eV": 1.79, "growth_for_these_energies": {"favours_the_defect": "most", "chemical_potentials_from_elements_at_0_K_eV": {"H": -0.71}, "in_equilibrium_with": ["H₂ gas at 1000 K and 1 bar"]}, "capture_of_a_carrier": {"charge_before": 0, "captures": "electron", "zero_phonon_line_eV": 0.72, "relaxation_energy_eV": 0.29, "mean_phonon_energy_meV": 76, "huang_rhys_factor": null, "classical_barrier_to_nonradiative_capture_eV": 0.16, "emission_peak_if_radiative_eV": 0.43, "emission_width_at_300_K_eV": 0.37}}, "ground_state": {"method": "r²SCAN", "program": "our DFT code", "energy_above_hull_meV_per_atom": 8, "magnetic_order": "none"}, "notes_on_the_results": {"notes": ["Aligned by the mean electrostatic potential, HSE06's valence-band top lies 0.23 eV below r²SCAN's, and its conduction-band bottom 0.15 eV above r²SCAN's, whose gap is 0.99 eV with the supercell's settings. These values leave out spin–orbit coupling, which narrows the ground state's gap by 0.04 eV. Unless it is said below, a deep level stays put while those edges move, so its depth changes by that edge's shift.", "The level (+1/−1) takes more than one electron at once (negative U), and there the charge 0 lies 0.25 eV higher.", "At a charge of +1, it has 1 P at 1.40 Å. At a charge of −1, it has 1 P at 1.43 Å.", "At a charge of 0 the defect can capture an electron from the conduction-band bottom, which frees 0.72 eV. The atoms then move, by 2.7 amu^½ Å in mass-weighted distance, and give 0.29 eV to phonons, so the emission peaks at 0.43 eV. Of that relaxation, 0.04 eV is the correction for the cell's size, mostly for the ions' polarisation beyond it. The motion and its forces are only those within the cell. By the forces that set off that motion, the phonons' mean energy is 76 meV, and so the Huang–Rhys factor is 3.8. That makes the band 0.35 eV wide at half its height in the cold, and 0.37 eV at 300 K. The two states' parabolas cross 0.16 eV up, which is the classical barrier to capture without light. Any error in HSE06's gap passes into these energies. This capture is at the level (0/−1), 0.65 eV above the valence-band top and 0.72 eV below the conduction-band bottom. That isn't among the levels above, since the state at a charge of 0 misses being stable by 0.25 eV where it comes nearest. In that state, with one unpaired electron and 39% of the atoms' spin on one Sn, it has 1 P at 1.41 Å. Stiff modes rule the phonons' mean energy, and far softer ones the atoms' motion, so that Huang–Rhys factor can't be trusted. In our tests in GaN, this method's emission peaks were 0.15 to 0.9 eV too low.", "H is bonded at −1 as it is at +1, so it isn't a hydride there, and the two electrons are on the host.", "The remaining notes are on the crystal's structure and ground state.", "At its size, the gap in r²SCAN is typically 20 to 40% too narrow, by our tests, and can be under half the real one."], "on_the_method": {"known_error": "This sort of defect wasn't checked systematically, but donors' levels deeper than 0.1 eV were 0.4 eV from measured ones on average, and anion vacancies' 0.6 eV; formation energies were 0.5 eV off for Schottky and Frenkel pairs, nearly all in halides, and a like calculation of neutral oxygen vacancies was 0.8 eV off."}}, "run_times": {"this_property": ["Our DFT code, r²SCAN single point (8 atoms, 48 k-points): 8 s on 4 vCPUs (AMD EPYC).", "Our DFT code, HSE06 single point with band energies (8 atoms, 5×5×5 k-mesh, bands at 4 k-points): 99 s on 16 vCPUs (AMD EPYC).", "Our DFT code, r²SCAN single point with band energies (8 atoms, 128 k-points, bands at 4 k-points): 10 s on 4 vCPUs (AMD EPYC).", "Our DFT code, r²SCAN DFPT Γ-point phonons, permittivity and Born charges with their ground state (8 atoms, 128 k-points, 432-point k-mesh for the density and further k-points of its own for the field's response): 3.2 min on 16 vCPUs (AMD EPYC).", "pydefect, finite-size charge corrections, 13 runs: 2 to 3 s each on 4 vCPUs (AMD EPYC), summing to 29 s.", "Its runs, timed or not, include those on the perfect crystal, and any on an element, but not those behind its hull of competing phases."]}}